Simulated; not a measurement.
{"material": "A free film of brookite (Pbca) TiO2 with (100) faces, 6 layers of cations thick, at its crystal's own lattice, with 1 × (3 O replaced by 2 N) on each face of the cell", "series": ["A free film of brookite (Pbca) TiO2 with (100) faces, 6 layers of cations thick, at its crystal's own lattice, with both faces ended alike. What changes is the ending."], "method": "Plane-wave PAW DFT in VASP 6.6.1, with static nuclei and a 600 eV cutoff, on a neutral periodic film of Ti12O18N4 with 14 Å of vacuum and a dipole correction. It was cut from the crystal's r²SCAN+rVV10 structure (indexed on a cell of 9.167, 5.441 and 5.123 Å at 90.0°, 90.0° and 90.0°), with a face of 5.123 × 5.441 Å at 90.0°. Energies are on a 2×2 k-mesh that is shifted off Γ. Levels are on a 2×2 one with Γ, which can miss a band's edge, and so are HSE06's energies, as differences from r²SCAN+rVV10's. One-shot HSE06 is HSE06's energy and levels on r²SCAN+rVV10's orbitals, without self-consistency. There is no vibrational energy, substrate or electrode. The learned potential PET-MAD, with an electrostatic term of ours, relaxed 1338 arrangements of a face on 3 cuts of the crystal, with the inside held, and then 67 whole films. With its steps, r²SCAN+rVV10 relaxed 5 structures, and this is the lowest that keeps the phase. The others ended -0.20, +0.22, +0.22 and +0.31 eV from it. No larger cell was searched, and no other phase unless the film fell into it. Every atom was free, with no symmetry. The other functionals' values are single points on that structure and on its crystal's. By our own marks, a film keeps its phase if at most a twentieth of its middle layers' bonds break, as few are new, and as vectors they lie within 0.35 Å of the crystal's on average. A bond that moves by over 1.2 Å counts as broken.", "known_errors": ["We have no measured energy for this sort of ending.", "The crystals' ionisation energies in HSE06, one-shot or self-consistent, against 9 from photoemission on oxides and GaN: 7% off on average (our mark is 10%), and 3 are too large in size; the changes between them are 71% off (mark 50%), and 24 of 27 go the right way. This missed our marks.", "A search with twice the effort, from another seed, found a lower form, by over 0.02 J/m², in 3 of 34 films with an ending or moved ions that keep their phase. The largest gain was 0.09 J/m², or 8% of their mean surface energy.", "The records give the forms so found, but a film with no such start may have missed as much.", "In PBEsol, Quantum ESPRESSO's energies for each area differ from VASP's by 1.1% on average, in 82 of our bare films.", "On average over the 83 of our bare TiO2 films that had both, one-shot HSE06 differs from self-consistent HSE06 by 1.2% in the energy for each area, -0.04 eV (-0.4%) in the ionisation energy and +0.40 eV (+10.1%) in the gap.", "All these functionals put the anatase, brookite and α-PbO₂-type crystals under rutile, but calorimetry has the first two 27 and 7 meV per cation over it (Ranade et al., 2002), so comparisons of TiO2's phases are biased against rutile."], "doubts": ["Some of these results are doubtful; see the notes after them."], "thickness_at_the_crystal's_density_nm": 1.38, "r²SCAN+rVV10_phase": "Of the 36 bonds that its middle has as cut, it has broken 0, and it has made 0 new. As vectors they lie 0.14 Å from the crystal's. The coordination there is 5.8. So it keeps its phase. It is only metastable, as another film that was found lies 0.20 eV a cell (16 meV per cation) lower in r²SCAN+rVV10, at the same lattice. Of the 42 bonds that that one's middle has as cut, it has broken 0, and it has made 3 new. As vectors they lie 0.17 Å from the crystal's. The coordination there is 5.7. So it has left its phase, as it was cut. Of the compound's crystals that we calculated, each turned and strained to fit, the nearest to its middle is brookite (Pbca), with the atoms a root-mean-square 0.50 Å off, and the next is α-PbO₂-type (Pbcn), at 0.81 Å. That is no close fit.", "energies": {"about": "The film's energy over that of its crystal and the gases, for the area of its two faces, so it's their mean. The cell takes up 4 NH3 and gives off 6 H2O, as free molecules at 0 K.", "surface_energy_J_per_m2": {"r²SCAN+rVV10": 3.987, "r²SCAN": 3.742, "PBEsol": 3.344, "LDA": 3.801, "one-shot HSE06": 3.44, "HSE06": 3.456, "spread_as_percent_of_the_main_value": 16}, "the_compound's_usual_phase": "rutile (P4₂/mnm)", "the_film's_energy_over_that_phase's_crystal_and_the_gases_meV_per_cation": {"r²SCAN+rVV10": 1140.4, "r²SCAN": 1056.3, "PBEsol": 927.8, "LDA": 1070.6, "one-shot HSE06": 954.8, "HSE06": 960.4}, "its_own_crystal's_part_of_that_meV_per_cation": {"r²SCAN+rVV10": -15.8, "r²SCAN": -28.7, "PBEsol": -41.9, "LDA": -31.7, "one-shot HSE06": -42.7, "HSE06": -41.7}, "coverage": "3.59 × (3 O replaced by 2 N) per nm²", "energy_of_the_change_from_the_bare_film_eV": {"for": "each (3 O replaced by 2 N)", "r²SCAN+rVV10": 4.549, "r²SCAN": 4.505, "PBEsol": 4.063, "LDA": 4.509, "one-shot HSE06": 4.291, "HSE06": 4.302, "methods_agree_on_the_sign": "yes"}}, "r²SCAN+rVV10_stress": {"about": "The film's stress beyond its crystal's, as the mean of its two faces. It's positive where a face would shrink, and x is along the cell's first axis.", "surface_stress_N_per_m": {"xx": 2.5, "yy": 6.21, "xy": 0.0}}, "levels_eV": {"the_top's_vacuum_over_the_bottom's": {"r²SCAN+rVV10": 0.0, "r²SCAN": 0.0, "PBEsol": 0.0, "LDA": 0.0, "HSE06": 0.0}, "about_the_edges": "Against the vacuum beside each face. The film's own edges are its last filled and first empty levels, wherever in the film they lie. The crystal's edges are those of the bulk, placed by the mean potential at the middle layers' cations, so they leave out surface states and confinement.", "the_film's_own_edges": {"r²SCAN+rVV10": {"top": {"ionisation_energy": 6.66, "electron_affinity": 4.09}, "bottom": {"ionisation_energy": 6.66, "electron_affinity": 4.09}, "gap": 2.57}, "one-shot HSE06": {"top": {"ionisation_energy": 7.22, "electron_affinity": 3.25}, "bottom": {"ionisation_energy": 7.22, "electron_affinity": 3.25}, "gap": 3.97}, "HSE06": {"top": {"ionisation_energy": 7.24, "electron_affinity": 3.6}, "bottom": {"ionisation_energy": 7.24, "electron_affinity": 3.6}, "gap": 3.65}}, "the_crystal's_edges": {"r²SCAN+rVV10": {"top": {"ionisation_energy": 6.9, "electron_affinity": 4.19}, "bottom": {"ionisation_energy": 6.9, "electron_affinity": 4.19}, "gap": 2.72}, "one-shot HSE06": {"top": {"ionisation_energy": 7.61, "electron_affinity": 3.36}, "bottom": {"ionisation_energy": 7.61, "electron_affinity": 3.36}, "gap": 4.25}, "HSE06": {"top": {"ionisation_energy": 7.58, "electron_affinity": 3.71}, "bottom": {"ionisation_energy": 7.58, "electron_affinity": 3.71}, "gap": 3.86}}, "change_in_the_crystal's_ionisation_energy_from_the_bare_film_as_the_faces'_mean": {"r²SCAN+rVV10": -1.11, "one-shot HSE06": -1.11, "HSE06": -1.2, "methods_agree_on_the_sign": "yes"}}, "r²SCAN+rVV10_structure": {"about": "Coordinations are Hoppe's effective ones, with their weighted bond lengths. An anion's charge is Bader's, with its hydrogens'. A face's anions are those down to 1.2 Å under its outer layer of cations.", "space_group_within_0.05_A": "P2_1", "its_cut_leaves_two_like_faces": true, "the_crystal": {"coordination": 5.8, "bond_A": 1.943, "bader_charge_e": 2.35, "anions": ["16 O on 3 cations at 1.96 Å, -1.18 e"]}, "layers_of_cations_from_the_top": {"coordination": [4.0, 5.7, 5.8, 5.8, 5.7, 4.0], "bond_A": [1.901, 2.005, 1.951, 1.951, 2.005, 1.901], "bader_charge_e": [2.1, 2.26, 2.35, 2.35, 2.26, 2.1]}, "spacings_between_them_A": [1.838, 2.415, 2.234, 2.415, 1.838], "their_changes_from_the_crystal's_percent": [-17.2, 2.2, 0.7, 2.2, -17.2], "each_face's_anions_and_any_foreign_ones_inside": {"top": ["1 N on 4 cations at 2.06 Å, -1.55 e", "1 O on 2 cations at 1.86 Å, -1.10 e", "2 O on 3 cations at 2.01 Å, -1.24 e"], "bottom": ["1 N on 4 cations at 2.06 Å, -1.55 e", "1 O on 2 cations at 1.86 Å, -1.10 e", "2 O on 3 cations at 2.01 Å, -1.24 e"], "inside": ["2 N on 4 cations at 2.09 Å, -1.29 e"]}, "cell_A": [[5.123, 0.0, 0.0], [0.0, 5.441, 0.0], [0.0, 0.0, 27.3]], "fractional_positions": {"O": "0.0852 0.2526 0.7427; 0.5430 0.3841 0.6855; 0.5649 0.8924 0.6652; 0.7115 0.6243 0.5955; 0.2042 0.8393 0.5884; 0.3404 0.3540 0.5792; 0.8260 0.1333 0.5753; 0.4828 0.1175 0.5056; 0.9876 0.3844 0.5052; 0.4875 0.6163 0.4948; 0.9828 0.8832 0.4944; 0.3260 0.8673 0.4246; 0.8403 0.6465 0.4208; 0.7042 0.1613 0.4115; 0.2114 0.3763 0.4045; 0.0650 0.1081 0.3348; 0.0431 0.6164 0.3145; 0.5853 0.7477 0.2573", "Ti": "0.9028 0.4429 0.6986; 0.2740 0.0833 0.6948; 0.3611 0.5833 0.6338; 0.8607 0.9044 0.6250; 0.1618 0.0888 0.5416; 0.6502 0.4065 0.5402; 0.1502 0.5941 0.4597; 0.6618 0.9117 0.4584; 0.3606 0.0961 0.3750; 0.8611 0.4173 0.3662; 0.7741 0.9170 0.3051; 0.4029 0.5574 0.3014", "N": "0.0889 0.7456 0.6801; 0.0690 0.2515 0.6527; 0.5693 0.7485 0.3473; 0.5890 0.2547 0.3198"}}, "notes_on_the_results": {"doubts": ["A triplet of the film was tried, and didn't converge.", "The bare film that its change counts from lies on another cut of the crystal, so that change includes rearranging the film from one cut to the other.", "No barrier towards the lower film was calculated, so this one may only rest on a shoulder on the way there."]}, "run_times": ["a crystal's r²SCAN+rVV10 relaxation in VASP, with steps from PET-MAD, 2 runs (12 to 24 atoms): 394 to 976 s each on 16 vCPUs (AMD EPYC, Intel Xeon).", "a search of the faces with the learned potential PET-MAD, 7 runs (34 to 36 atoms): 109 to 414 s each on 16 vCPUs (AMD EPYC, Intel Xeon).", "a film's r²SCAN+rVV10 relaxation in VASP, with steps from PET-MAD, 6 runs (34 to 36 atoms): 812 to 1,456 s each on 16 vCPUs (AMD EPYC, Intel Xeon).", "relaxations with the learned potential PET-MAD, 3 runs (34 to 36 atoms): 23 to 31 s each on 8 vCPUs (AMD EPYC).", "a film's single points in VASP, in r²SCAN+rVV10, r²SCAN, PBEsol and the LDA, with Bader's charges by critic2, 2 runs (34 to 36 atoms): 558 to 564 s each on 16 vCPUs (AMD EPYC, Intel Xeon).", "a film's single point in VASP, as a triplet, with no result: 2,449 s on 16 vCPUs (AMD EPYC).", "a film's one-shot HSE06 single point in VASP, after one in r²SCAN+rVV10, 2 runs (34 to 36 atoms): 293 to 364 s each on 16 vCPUs (AMD EPYC).", "a film's HSE06 single point in VASP, after one in r²SCAN+rVV10, 2 runs (34 to 36 atoms): 2,184 to 2,627 s each on 32 vCPUs (AMD EPYC).", "a crystal's single points in VASP, in r²SCAN+rVV10, r²SCAN, PBEsol and the LDA, with Bader's charges by critic2, 2 runs (6 to 24 atoms): 170 to 459 s each on 8 vCPUs (AMD EPYC).", "a crystal's one-shot HSE06 single point in VASP, after one in r²SCAN+rVV10, 2 runs (24 atoms): 167 to 318 s each on 16 vCPUs (AMD EPYC).", "a crystal's HSE06 single point in VASP, after one in r²SCAN+rVV10, 3 runs (6 to 24 atoms): 2,179 to 6,388 s each on 32 vCPUs (AMD EPYC).", "a crystal's single points in VASP, in r²SCAN+rVV10, r²SCAN, PBEsol and the LDA, with Bader's charges by critic2 (24 atoms): 640 s on 16 vCPUs (AMD EPYC).", "a crystal's r²SCAN+rVV10 relaxation in VASP, with steps from PET-MAD, 2 runs (6 atoms): 218 to 370 s each on 8 vCPUs (AMD EPYC, Intel Xeon).", "a crystal's one-shot HSE06 single point in VASP, after one in r²SCAN+rVV10 (6 atoms): 351 s on 8 vCPUs (AMD EPYC).", "a molecule's r²SCAN+rVV10 relaxation in VASP, and its single points in the other functionals, 2 runs (3 to 4 atoms): 344 to 457 s each on 16 vCPUs (AMD EPYC, Intel Xeon)."]}